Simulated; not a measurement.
{"reaction": "Si(NEtMe)4 + H2S → Si(NEtMe)3(SH) + HNEtMe", "what": "Exchange of NEtMe in tetrakis(ethylmethylamino)silane with H2S, in the gas", "ligands": {"NEtMe": "ethylmethylamido", "SH": "sulfanyl"}, "about": "Each species is calculated as one uncharged molecule in vacuum, in its lowest form found, whatever its form in a real solid, liquid or vapour. Molecules are chosen to fill series, and some have never been made.", "series": ["Exchange of NEtMe in M(NEtMe)4 with H2S, in the gas", "Exchange of X in SiX4 with H2S, in the gas", "Exchange of NEtMe in Si(NEtMe)4 with a co-reactant, in the gas"], "method": {"program": "The DFT code, in Gaussian basis sets, with all electrons and scalar relativity (X2C).", "structures": "Shapes, conformers and spins were searched with the learned potential OrbMol-v2. The lowest few of each spin were then relaxed in PBE0-D3(BJ), which also gave the harmonic vibrations. That used x2c-TZVPPall on C and H, and the energies' basis on other atoms.", "energies": "Single points on those structures, each with a search for lower electronic states, in x2c-TZVPPall (quadruple zeta from K on) with added diffuse functions, and with no counterpoise correction. Open shells are unrestricted, and so is a singlet where that lowers it. Each species has the spin that is lowest in ωB97M-V, which is the main method. ωB97M(2) is a double hybrid.", "thermal_terms": "An ideal gas at 1 bar, of rigid rotors with PBE0-D3(BJ)'s unscaled harmonic vibrations. The entropy of modes under about 100 cm⁻¹ is damped by Grimme's formula. Only one conformer counts, so entropies and free energies of floppy molecules are rough. All the methods share these terms, and the spin–orbit shift.", "charges_and_bond_orders": "Intrinsic charges and spin populations come from the DFT code's own form of intrinsic atomic orbitals, and bond orders are Wiberg–Mayer indices in similar orbitals.", "spin_orbit_coupling": "Only degenerate radicals' first-order lowering is counted, from their PBE0 orbitals, or for a free atom from the DFT code's built-in PBE atom."}, "check_against_measurements": "This reaction counts as unchecked, as the check had too few cases like it. On 30 measured exchange enthalpies (nearly all the mean, per ligand, of replacing all of a centre's halides, methyls or hydrides with HF or water), ωB97M-V is off by a mean of 5 kJ/mol (11%), and passes the marks that were set beforehand.", "check_of_the_search": "Of 139 random reactions that were searched again, with 2.5 times the effort and other random starts, 0 of 263 species and 2 of 32 saddles came out over 4 kJ/mol lower. The largest fall in a barrier was 41 kJ/mol (13%). The reaction enthalpies moved by a mean of 0.1 kJ/mol (0.04%). That leaves out 1 whose repeat hadn't ended.", "products_less_reactants": {"enthalpy_at_298_K_kJ_per_mol": {"ωB97M-V": 7.4, "PBE0-D3(BJ)": -3.6, "r²SCAN-D4": -0.6, "ωB97M(2)": 4.3}, "agreement": "The 4 values leave its sign open, as at least one is within 4 kJ/mol of zero. They span 11 kJ/mol, or 149% of ωB97M-V's.", "no_value": {"CCSD(T)": "A run failed, or lacked memory."}, "its_parts_kJ_per_mol": {"ωB97M-V electronic energy": -1.6, "spin–orbit shift": 0.0, "PBE0-D3(BJ) zero-point energy": 10.9, "heating to 298 K": -1.9}, "PBE0-D3(BJ)_entropy_at_298_K_J_per_mol_K": 45, "ωB97M-V_Gibbs_energy_at_1_bar_kJ_per_mol": {"298 K": -6, "500 K": -16, "700 K": -25}, "D3(BJ)_dispersion's_part_of_PBE0's_value_kJ_per_mol": 15.3}, "barrier": {"path": "One step, in the reactant's spin, in which one molecule of the co-reactant binds to the centre, and passes a hydrogen to the leaving ligand's donor atom. No other mechanism was searched, and one may be faster. Any complex of the two reactants isn't calculated here. Where a Lewis acid meets a base such as NH3 or H2O, the barrier from their complex can be higher by 100 kJ/mol or more.", "no_result": "In 32 tries the learned potential OrbMol-v2 found no saddle point that joins these reactants and products. That doesn't show that there is none."}, "species": [{"species": "Si(NEtMe)4", "name": "tetrakis(ethylmethylamino)silane", "formula": "C12H32N4Si", "spin": "singlet", "starts_relaxed": {"by the learned potential": 64, "by DFT, until clearly higher": 2}, "in_PBE0-D3(BJ)": {"bonds_to_the_centre": [{"ligand": "NEtMe", "count": 4, "distances_Å": {"Si–N": 1.722}, "bond_order": 0.81, "relaxed_force_constant_N_per_m": 411, "ligand's_intrinsic_charge_e": -0.37}], "angles_degrees": {"N–Si–N": [105, 111, 112, 113]}, "centre's_charge_e": {"intrinsic": 1.47, "Bader": 3.15}, "dipole_moment_D": 0.13, "highest_filled_level_eV": -5.83, "orbital_gap_eV": 5.61, "zero_point_energy_kJ_per_mol": 1172.4, "entropy_at_298_K_J_per_mol_K": 665, "strongest_harmonic_infrared_bands_[cm⁻¹,km/mol]": [[1042, 451], [1234, 172], [2976, 196], [2994, 247], [3121, 273]], "atoms_Å": "Si 0.000 0.000 0.000; C 3.568 0.760 -0.291; C 2.563 0.658 0.847; N 1.226 1.096 0.512; C 1.072 2.528 0.452; H 3.644 1.781 -0.671; H 3.271 0.114 -1.120; H 4.563 0.454 0.040; H 2.513 -0.376 1.191; H 2.921 1.249 1.702; H 1.352 2.992 1.407; H 0.033 2.784 0.246; H 1.689 2.995 -0.328; C 0.644 -1.891 3.062; C -0.278 -2.043 1.860; N 0.283 -1.585 0.608; C 1.258 -2.476 0.031; H 0.168 -2.276 3.966; H 0.889 -0.840 3.227; H 1.579 -2.437 2.923; H -1.203 -1.494 2.045; H -0.564 -3.098 1.752; H 2.144 -2.617 0.664; H 1.600 -2.085 -0.928; H 0.825 -3.470 -0.146; C 1.264 0.567 -3.686; C 0.257 0.911 -2.601; N -0.050 -0.187 -1.712; C -0.742 -1.285 -2.341; H 0.896 -0.217 -4.349; H 2.202 0.225 -3.245; H 1.475 1.444 -4.301; H 0.650 1.737 -2.007; H -0.666 1.283 -3.076; H -1.644 -0.949 -2.874; H -0.112 -1.811 -3.068; H -1.049 -2.012 -1.589; C -3.600 -0.603 0.291; C -2.716 0.560 -0.136; N -1.471 0.669 0.592; C -1.604 1.199 1.926; H -4.530 -0.615 -0.281; H -3.863 -0.541 1.349; H -3.087 -1.554 0.127; H -3.273 1.501 -0.021; H -2.487 0.467 -1.199; H -2.073 2.192 1.909; H -2.211 0.564 2.585; H -0.621 1.301 2.386"}}, {"species": "H2S", "name": "hydrogen sulfide", "formula": "H2S", "smiles": "S", "spin": "singlet"}, {"species": "Si(NEtMe)3(SH)", "name": "tris(ethylmethylamino)(sulfanyl)silane", "formula": "C9H25N3SSi", "spin": "singlet", "starts_relaxed": {"by the learned potential": 72, "by DFT, until clearly higher": 2}, "in_PBE0-D3(BJ)": {"bonds_to_the_centre": [{"ligand": "NEtMe", "count": 3, "distances_Å": {"Si–N": 1.712}, "bond_order": 0.84, "relaxed_force_constant_N_per_m": 432, "ligand's_intrinsic_charge_e": -0.35}, {"ligand": "SH", "count": 1, "distances_Å": {"Si–S": 2.165}, "bond_order": 0.85, "relaxed_force_constant_N_per_m": 203, "ligand's_intrinsic_charge_e": -0.29}], "angles_degrees": {"N–Si–N": [107, 112, 113], "N–Si–S": [104, 110, 112]}, "centre's_charge_e": {"intrinsic": 1.32, "Bader": 3.06}, "dipole_moment_D": 1.91, "highest_filled_level_eV": -6.18, "orbital_gap_eV": 5.91, "zero_point_energy_kJ_per_mol": 905.3, "entropy_at_298_K_J_per_mol_K": 607, "strongest_harmonic_infrared_bands_[cm⁻¹,km/mol]": [[1043, 317], [1230, 143], [2986, 228], [2996, 140], [3126, 163]], "atoms_Å": "Si 0.000 0.000 0.000; C 2.225 -0.782 -2.768; C 1.112 0.222 -2.508; N 0.029 -0.283 -1.688; C -0.872 -1.180 -2.370; H 1.849 -1.684 -3.256; H 2.991 -0.351 -3.417; H 2.701 -1.078 -1.831; H 1.531 1.105 -2.021; H 0.693 0.562 -3.464; H -1.286 -0.702 -3.267; H -0.389 -2.113 -2.686; H -1.707 -1.442 -1.720; C 0.120 3.496 1.504; C 0.364 2.726 0.218; N 0.892 1.393 0.431; C 2.285 1.350 0.803; H -0.621 2.978 2.115; H 1.034 3.603 2.091; H -0.253 4.499 1.287; H 1.054 3.288 -0.428; H -0.577 2.647 -0.330; H 2.471 1.840 1.765; H 2.616 0.315 0.887; H 2.915 1.848 0.052; C -0.471 -3.534 0.668; C 0.734 -2.649 0.383; N 0.643 -1.304 0.912; C 0.684 -1.218 2.352; H -1.380 -3.092 0.256; H -0.334 -4.521 0.222; H -0.624 -3.676 1.740; H 1.638 -3.122 0.793; H 0.887 -2.579 -0.695; H 1.579 -1.718 2.741; H 0.725 -0.172 2.663; H -0.187 -1.675 2.839; S -2.097 0.319 0.435; H -1.982 -0.029 1.726"}}, {"species": "HNEtMe", "name": "ethylmethylamine", "formula": "C3H9N", "smiles": "CCNC", "spin": "singlet"}], "run_times": ["search over shapes, conformers and spins, with the learned potential OrbMol-v2, 4 runs (3 to 49 atoms): 16 to 679 s each on 4 vCPUs (AMD EPYC).", "PBE0-D3(BJ) relaxations and vibrations, in the DFT code, 2 runs (39 to 49 atoms): 377 to 747 s each on 16 vCPUs (AMD EPYC).", "single points in four functionals, with PBE0's charges and bond orders, in the DFT code, 2 runs (39 to 49 atoms): 283 to 417 s each on 16 vCPUs (AMD EPYC).", "PBE0-D3(BJ) relaxations and vibrations, in the DFT code, 2 runs (3 to 13 atoms): 8 to 25 s each on 4 vCPUs (AMD EPYC).", "single points in four functionals, with PBE0's charges and bond orders, in the DFT code, 2 runs (3 to 13 atoms): 10 to 39 s each on 4 vCPUs (AMD EPYC).", "CCSD(T), not tried on CPUs once it had given no value on a GPU: 2 s on 4 vCPUs (AMD EPYC).", "CCSD(T) in a triple-zeta basis, and MP2 in a quadruple-zeta one, in the DFT code (3 atoms): 7 s on 4 vCPUs (AMD EPYC).", "CCSD(T) in a triple-zeta basis, and MP2 in a quadruple-zeta one, in the DFT code (39 atoms): 76 s on one H200.", "CCSD(T) in a triple-zeta basis, and MP2 in a quadruple-zeta one, in the DFT code (13 atoms): 26 s on 8 vCPUs (AMD EPYC).", "search for the saddle point, with the learned potential OrbMol-v2 (52 atoms): 4,564 s on 4 vCPUs (AMD EPYC)."]}